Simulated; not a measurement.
{"material": "amorphous SiO₂/largely crystalline HfO₂ with an oxide layer of 50% Pb and 50% Ti", "family": "dipole layers between amorphous silica and largely crystalline hafnia", "design": {"dopant": "Ti", "codopant": "Pb", "share": 50}, "added_cations_1e14_per_cm2": {"Pb": 3.63, "Ti": 3.63}, "method": "Learned potentials made this structure. NEP89 quenched the two films, and PET-MAD relaxed them, and then, with every mass set to 25 u, melted the middle of the stack at 5000 K, held it at 3200 K for 4.5 ps, cooled it to 1400 K in 9 ps and then to 100 K, and relaxed it. r²SCAN at 500 eV (PAW, Γ point, dipole correction) then relaxed it for up to 12 steps, towards 0.12 eV/Å. Atoms tagged 0 stayed where the potentials put them, and those tagged 2 moved as one body. The undoped stacks' and crystalline oxides' values were calculated beforehand in the DFT code, with the same PAW files. A threshold shift is the vacuum step of a blank, which is the same stack with a layer of HfO₂, less this stack's.", "check_against_measurements": "This method missed its check: for six elements, differences between mean shifts were 0.32 V off, where 0.25 was allowed and predicting no change gives 0.44. That supports a large change's direction, and not its size. The other quantities are unchecked. No measured shift was compared for Pb. Measured with Ti alone, in other stacks: about +0.25 V for 1 nm of its oxide (Maeng et al., Applied Physics Letters 96, 082905, 2010).", "limits": "There is no silicon channel, gate metal or fixed charge, and the layer was put at the interface by hand. The potentials have no explicit long-range electrostatics. PET-MAD's energies favour large dipoles more than r²SCAN's do, so it probably exaggerates differences between layers. The slab's free faces can set its gap. The melt's height is fixed by an assumed volume for each oxide, which the added thickness mostly repeats.", "note": "This is one small glass. Its step scatters from glass to glass by 0.6 to 1.2 V, depending on the layer, so only the mean of many is a prediction. A state's shares are as the DFT code divides it among the atoms, and another division would give other shares.", "zero_of_the_shifts": "The blank only adds HfO₂ to HfO₂, which should shift nothing, yet its vacuum step lies 0.26 ± 0.05 V from that of the stack with no layer, for an unknown cause. So the zero of these shifts is unsure by about that much, and those from the blank were mostly more negative than the measured ones.", "threshold_shift_of_all_cells_V": {"mean": -0.456, "standard_error": 0.061, "cells": 127, "mean_from_the_stack_with_no_layer": -0.196}, "r2SCAN": {"vacuum_step_hafnia_less_silica_eV": -1.315, "slab_gap_eV": 3.286, "highest_filled_state_shares": {"Si": 0.0, "O": 0.9, "Hf": 0.04, "Ti": 0.01, "Pb": 0.05}, "lowest_empty_state_shares": {"Si": 0.0, "O": 0.24, "Hf": 0.04, "Ti": 0.7, "Pb": 0.01}, "threshold_shift_V": -0.057, "largest_force_left_eV_per_angstrom": 0.061, "dopants": {"Pb": {"effective_coordination_number": 4.91, "oxygen_bond_angstrom": 2.494, "share_of_its_oxygens_on_Si": 0.23, "share_of_its_oxygens_on_Hf": 0.82}, "Ti": {"effective_coordination_number": 4.31, "oxygen_bond_angstrom": 1.862, "share_of_its_oxygens_on_Si": 0.25, "share_of_its_oxygens_on_Hf": 0.69}}, "Si_O_Si_bridges": 42, "oxygens_on_one_Si": 12, "O_O_bonds": 0}, "structure_from_the_learned_potentials": {"cell_angstrom": [10.5, 10.5, 29.0], "elements": "Si Si Si O Si O Si O O O O Si Si Si Si O O Si O Si Si O O Si O Si O O Si O O Si O Si O Si Si O Si Si Si O O O O O O O O Si O O O O Si O O O O O O O O O O O O O O O O O O Hf Hf O O O O O O O O O Hf O O O O O O O O Hf O O O Hf O Hf O O Hf O Hf Hf Hf O O O Hf O O Hf Hf O O Hf O O Hf Hf O O O Hf Hf O O Hf Hf O Hf O O O O Hf Hf O O Hf O O O Ti Pb Ti O O O Ti O O O O O Pb Pb O O O Ti Pb", "tags": "10111100011101110101110110100110100001000111000001010100100100000101011121111211211122212221211122121122112222222211222211212111121121211212122111111111111111111111", "positions_angstrom": [[4.555, 6.31, 10.469], [4.583, 10.281, 6.082], [5.039, 1.449, 12.978], [0.626, 0.627, 11.162], [9.362, 8.247, 12.054], [8.27, 3.883, 10.05], [7.96, 3.932, 8.468], [3.571, 0.845, 5.324], [2.392, 4.998, 7.586], [1.673, 3.731, 13.257], [5.808, 6.904, 9.618], [7.949, 5.845, 13.51], [2.43, 1.911, 5.841], [1.967, 4.384, 14.703], [4.375, 3.224, 10.423], [2.827, 0.621, 9.693], [4.439, 0.126, 7.685], [1.665, 4.217, 11.686], [9.932, 1.533, 7.34], [9.097, 3.663, 11.416], [9.488, 0.694, 11.231], [4.954, 4.722, 10.562], [4.771, 2.489, 8.862], [1.686, 10.16, 10.346], [5.036, 2.319, 11.589], [3.667, 1.329, 8.486], [3.217, 6.456, 9.586], [2.744, 3.464, 5.413], [8.448, 7.494, 6.639], [8.244, 7.346, 12.869], [2.431, 9.202, 11.406], [3.612, 7.319, 6.369], [0.167, 3.953, 11.134], [7.721, 10.218, 5.9], [0.664, 5.128, 5.72], [2.115, 6.365, 8.417], [6.062, 6.389, 8.107], [1.003, 3.526, 15.722], [2.249, 4.91, 5.961], [8.604, 1.15, 8.194], [9.87, 1.815, 5.736], [1.932, 5.791, 11.838], [0.761, 9.224, 9.351], [9.306, 7.791, 10.496], [9.361, 3.34, 5.399], [0.924, 1.578, 5.272], [7.606, 2.42, 8.009], [9.434, 7.773, 7.916], [8.337, 8.736, 5.598], [10.31, 7.886, 9.235], [4.711, 6.505, 7.247], [1.987, 1.701, 20.493], [7.852, 10.403, 7.513], [8.994, 9.866, 12.058], [9.651, 4.77, 6.142], [9.295, 4.494, 7.715], [0.718, 6.542, 9.18], [6.132, 10.405, 5.555], [3.072, 6.178, 5.313], [8.43, 4.671, 12.492], [4.128, 8.732, 5.783], [7.008, 7.414, 7.332], [8.808, 6.131, 5.808], [6.715, 4.896, 8.097], [2.352, 7.602, 7.378], [0.347, 7.997, 12.618], [8.712, 0.802, 5.157], [4.292, 7.144, 11.821], [2.51, 1.845, 7.468], [8.92, 0.742, 9.715], [3.589, 1.553, 13.773], [2.754, 3.411, 10.753], [8.72, 1.619, 23.77], [0.471, 6.789, 19.331], [0.676, 1.911, 17.053], [2.752, 7.845, 13.929], [2.572, 1.536, 16.128], [8.689, 3.37, 21.815], [1.546, 0.35, 18.132], [3.856, 6.635, 16.408], [1.035, 8.605, 23.843], [5.467, 9.418, 17.722], [1.98, 5.568, 19.759], [9.871, 5.138, 20.172], [4.844, 5.107, 22.3], [8.723, 8.612, 23.779], [8.687, 10.359, 21.823], [10.071, 6.162, 17.71], [5.964, 3.361, 22.003], [3.474, 1.612, 23.782], [8.692, 6.87, 21.814], [6.623, 6.88, 16.756], [0.719, 6.864, 22.014], [2.421, 3.581, 19.856], [1.294, 5.823, 15.153], [8.655, 8.752, 18.07], [3.475, 8.603, 23.77], [7.433, 6.861, 23.396], [9.755, 1.524, 20.219], [10.1, 5.116, 22.301], [5.641, 3.913, 16.66], [9.353, 3.342, 17.112], [7.428, 3.365, 23.396], [3.44, 6.841, 21.822], [8.98, 10.248, 19.55], [1.856, 10.396, 20.106], [10.1, 8.61, 22.312], [3.434, 10.364, 21.825], [3.435, 3.352, 21.816], [3.473, 5.098, 23.776], [10.1, 1.613, 22.308], [1.033, 1.614, 23.838], [1.03, 5.113, 23.834], [7.431, 10.363, 23.404], [3.496, 0.08, 17.329], [6.383, 5.787, 13.962], [0.712, 3.363, 22.017], [2.184, 10.359, 23.413], [6.284, 8.608, 23.827], [0.713, 10.36, 22.03], [2.116, 7.614, 16.028], [5.416, 5.663, 15.747], [6.279, 5.112, 23.825], [5.443, 8.576, 20.299], [8.72, 5.12, 23.766], [9.27, 3.373, 19.462], [5.335, 3.123, 18.847], [4.698, 4.64, 19.994], [7.157, 0.238, 19.26], [2.183, 6.855, 23.406], [10.051, 5.006, 16.2], [0.07, 8.84, 20.118], [4.843, 1.612, 22.305], [5.037, 1.445, 17.159], [6.281, 1.618, 23.829], [7.813, 9.489, 15.778], [3.07, 9.392, 15.87], [4.851, 8.607, 22.303], [4.335, 2.518, 15.546], [5.959, 10.362, 22.019], [4.988, 1.569, 20.119], [2.184, 3.359, 23.404], [5.965, 6.857, 22.005], [3.379, 3.176, 18.226], [0.705, 3.184, 18.713], [7.024, 8.587, 17.172], [5.272, 8.445, 13.458], [9.57, 9.741, 16.37], [3.552, 9.894, 19.234], [5.437, 10.445, 12.646], [5.855, 2.19, 14.235], [5.477, 10.182, 19.617], [9.018, 2.096, 11.921], [1.823, 7.654, 18.067], [8.784, 5.584, 14.872], [3.567, 4.343, 14.994], [10.355, 0.73, 15.524], [1.78, 0.101, 14.076], [7.571, 1.956, 16.604], [9.497, 0.664, 17.799], [7.374, 3.137, 18.82], [0.249, 8.529, 15.85], [2.177, 7.557, 12.284], [3.967, 6.799, 19.126]]}, "structure_after_r2SCAN": {"cell_angstrom": [10.5, 10.5, 29.0], "elements": "Si Si Si O Si O Si O O O O Si Si Si Si O O Si O Si Si O O Si O Si O O Si O O Si O Si O Si Si O Si Si Si O O O O O O O O Si O O O O Si O O O O O O O O O O O O O O O O O O Hf Hf O O O O O O O O O Hf O O O O O O O O Hf O O O Hf O Hf O O Hf O Hf Hf Hf O O O Hf O O Hf Hf O O Hf O O Hf Hf O O O Hf Hf O O Hf Hf O Hf O O O O Hf Hf O O Hf O O O Ti Pb Ti O O O Ti O O O O O Pb Pb O O O Ti Pb", "tags": "10111100011101110101110110100110100001000111000001010100100100000101011121111211211122212221211122121122112222222211222211212111121121211212122111111111111111111111", "positions_angstrom": [[4.581, 6.279, 10.442], [4.583, 10.281, 6.082], [5.307, 1.322, 12.802], [0.68, 0.566, 11.157], [9.453, 8.23, 12.036], [8.323, 3.858, 10.037], [7.96, 3.932, 8.468], [3.571, 0.845, 5.324], [2.392, 4.998, 7.586], [1.837, 3.584, 13.191], [5.817, 6.917, 9.609], [8.163, 5.79, 13.481], [2.43, 1.911, 5.841], [2.263, 4.236, 14.605], [4.468, 3.193, 10.395], [2.844, 0.601, 9.681], [4.439, 0.126, 7.685], [1.759, 4.117, 11.642], [9.932, 1.533, 7.34], [9.208, 3.607, 11.358], [9.542, 0.655, 11.216], [5.004, 4.706, 10.539], [4.771, 2.489, 8.862], [1.73, 10.111, 10.318], [5.228, 2.272, 11.477], [3.667, 1.329, 8.486], [3.221, 6.443, 9.59], [2.744, 3.464, 5.413], [8.448, 7.494, 6.639], [8.394, 7.316, 12.899], [2.52, 9.138, 11.33], [3.612, 7.319, 6.369], [0.282, 3.831, 11.051], [7.721, 10.218, 5.9], [0.664, 5.128, 5.72], [2.115, 6.365, 8.417], [6.062, 6.389, 8.107], [1.369, 3.383, 15.681], [2.249, 4.91, 5.961], [8.604, 1.15, 8.194], [9.87, 1.815, 5.736], [1.995, 5.692, 11.822], [0.785, 9.203, 9.322], [9.317, 7.785, 10.482], [9.361, 3.34, 5.399], [0.924, 1.578, 5.272], [7.606, 2.42, 8.009], [9.434, 7.773, 7.916], [8.337, 8.736, 5.598], [10.319, 7.879, 9.224], [4.711, 6.505, 7.247], [2.365, 1.351, 20.376], [7.852, 10.403, 7.513], [9.062, 9.838, 12.062], [9.651, 4.77, 6.142], [9.295, 4.494, 7.715], [0.721, 6.53, 9.182], [6.132, 10.405, 5.555], [3.072, 6.178, 5.313], [8.646, 4.658, 12.436], [4.128, 8.732, 5.783], [7.008, 7.414, 7.332], [8.808, 6.131, 5.808], [6.715, 4.896, 8.097], [2.352, 7.602, 7.378], [0.456, 7.966, 12.532], [8.712, 0.802, 5.157], [4.343, 7.088, 11.806], [2.51, 1.845, 7.468], [8.962, 0.721, 9.704], [3.876, 1.375, 13.623], [2.859, 3.33, 10.728], [9.122, 1.265, 23.594], [0.853, 6.464, 19.223], [1.038, 1.691, 16.901], [2.861, 7.806, 13.838], [2.909, 1.327, 15.962], [9.092, 3.016, 21.64], [1.892, 0.11, 17.965], [4.144, 6.448, 16.237], [1.437, 8.251, 23.667], [5.824, 9.235, 17.571], [2.362, 5.215, 19.57], [10.245, 4.796, 20.0], [5.246, 4.753, 22.124], [9.125, 8.257, 23.603], [9.089, 10.004, 21.648], [10.438, 5.971, 17.569], [6.366, 3.006, 21.827], [3.876, 1.258, 23.606], [9.094, 6.515, 21.638], [6.925, 6.693, 16.644], [1.122, 6.509, 21.838], [2.786, 3.227, 19.726], [1.592, 5.676, 15.04], [9.034, 8.528, 17.828], [3.877, 8.248, 23.594], [7.836, 6.506, 23.22], [10.157, 1.184, 20.057], [10.502, 4.761, 22.125], [5.927, 3.728, 16.574], [9.706, 3.17, 17.001], [7.83, 3.011, 23.22], [3.842, 6.487, 21.646], [9.381, 9.934, 19.372], [2.21, 10.071, 19.903], [10.502, 8.256, 22.137], [3.836, 10.01, 21.649], [3.837, 2.997, 21.64], [3.875, 4.744, 23.6], [10.502, 1.259, 22.132], [1.435, 1.259, 23.662], [1.432, 4.759, 23.658], [7.833, 10.008, 23.228], [3.886, -0.084, 17.19], [6.587, 5.687, 13.865], [1.114, 3.009, 21.841], [2.586, 10.004, 23.237], [6.686, 8.254, 23.652], [1.115, 10.006, 21.854], [2.417, 7.458, 15.954], [5.708, 5.477, 15.657], [6.681, 4.757, 23.649], [5.725, 8.208, 20.113], [9.122, 4.765, 23.591], [9.632, 3.031, 19.301], [5.721, 2.814, 18.67], [5.093, 4.303, 19.824], [7.54, -0.181, 19.179], [2.585, 6.5, 23.231], [10.355, 4.835, 16.067], [0.418, 8.5, 19.954], [5.245, 1.258, 22.13], [5.467, 1.216, 16.877], [6.683, 1.264, 23.653], [8.1, 9.317, 15.6], [3.46, 9.18, 15.792], [5.253, 8.252, 22.127], [4.645, 2.332, 15.37], [6.361, 10.008, 21.843], [5.395, 1.235, 19.937], [2.586, 3.005, 23.229], [6.368, 6.503, 21.829], [3.735, 2.714, 18.122], [1.067, 2.857, 18.6], [7.368, 8.401, 17.011], [5.43, 8.384, 13.378], [9.864, 9.589, 16.191], [3.914, 9.627, 19.048], [5.697, 10.323, 12.432], [6.154, 2.054, 14.038], [5.83, 9.854, 19.489], [9.088, 2.061, 11.906], [2.191, 7.417, 18.006], [9.007, 5.478, 14.829], [3.867, 4.164, 14.832], [10.632, 0.61, 15.353], [2.034, -0.058, 13.924], [7.941, 1.78, 16.318], [9.821, 0.461, 17.635], [7.743, 2.732, 18.631], [0.591, 8.412, 15.734], [2.274, 7.477, 12.211], [4.336, 6.484, 18.96]]}, "run_times": ["melt and quench of 2 cells with the learned potential PET-MAD, 64 runs (164 atoms): 3,334 to 6,077 s each on 4 vCPUs (AMD EPYC).", "r²SCAN relaxation, 127 runs (164 atoms): 115 to 1,108 s each on 16 vCPUs (AMD EPYC, Intel Xeon).", "HSE06 single point, 4 runs (164 atoms): 477 to 693 s each on 16 vCPUs (AMD EPYC)."]}